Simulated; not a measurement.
{"series": "A free film of monoclinic (P2₁/c) ZrO2 with (001) faces, 6 layers of cations thick, at its crystal's own lattice, with n × (O replaced by 2 F) on each face of the cell", "what_changes": "the number n", "about": "These values are gathered from the members' own records, and the series may have further members that aren't given here. A pair of members is compared in the methods that have both. The methods disagree on it if two put it in opposite orders, each by more than any stated margin, and it's otherwise too close to tell if one is within that margin. Signs are counted likewise. A percentage is null where the mean size is within the margin. Agreement between methods doesn't show that they're right.", "quantities": [{"quantity": "the mean surface energy of its two faces, against free HF and H2O at 0 K, in J/m²", "methods_and_checks": ["Single points, in VASP unless another code is named, on r²SCAN+rVV10 structures that the learned potential PET-MAD searched, at 0 K with static nuclei. One-shot HSE06 is HSE06's energy and levels on r²SCAN+rVV10's orbitals, without self-consistency. It hasn't been checked against measurements. A search with twice the effort, from another seed, found a lower form, by over 0.02 J/m², in 3 of 34 films with an ending or moved ions that keep their phase. The largest gain was 0.09 J/m², or 8% of their mean surface energy. The records give the forms so found, but a film with no such start may have missed as much."], "members": [{"member": "n = 1", "r²SCAN+rVV10": 0.079, "r²SCAN": -0.103, "PBEsol": -0.021, "LDA": 0.03, "one-shot HSE06": -0.097, "HSE06": -0.099}, {"member": "n = 2", "r²SCAN+rVV10": -0.972, "r²SCAN": -1.098, "PBEsol": -0.912, "LDA": -1.038, "one-shot HSE06": -0.968, "HSE06": -0.974}], "agreement": {"margin": 0.02, "all methods": {"on_each_member's_sign": {"agree": 1, "disagree": 1}, "on_each_pair's_order": {"agree": 1, "disagree": 0}}, "r²SCAN against r²SCAN+rVV10": {"on_each_member's_sign": {"agree": 1, "disagree": 1}, "on_each_pair's_order": {"agree": 1, "disagree": 0}, "mean_difference": -0.154, "mean_absolute_difference_as_percent_of_the_mean_size": 29.3, "mean_absolute_difference_in_changes_between_members_as_percent_of_their_mean_size": 5.3}, "PBEsol against r²SCAN+rVV10": {"on_each_member's_sign": {"agree": 1, "disagree": 1}, "on_each_pair's_order": {"agree": 1, "disagree": 0}, "mean_difference": -0.02, "mean_absolute_difference_as_percent_of_the_mean_size": 15.2, "mean_absolute_difference_in_changes_between_members_as_percent_of_their_mean_size": 15.2}, "LDA against r²SCAN+rVV10": {"on_each_member's_sign": {"agree": 2, "disagree": 0}, "on_each_pair's_order": {"agree": 1, "disagree": 0}, "mean_difference": -0.0575, "mean_absolute_difference_as_percent_of_the_mean_size": 10.9, "mean_absolute_difference_in_changes_between_members_as_percent_of_their_mean_size": 1.6}, "one-shot HSE06 against r²SCAN+rVV10": {"on_each_member's_sign": {"agree": 1, "disagree": 1}, "on_each_pair's_order": {"agree": 1, "disagree": 0}, "mean_difference": -0.086, "mean_absolute_difference_as_percent_of_the_mean_size": 17.1, "mean_absolute_difference_in_changes_between_members_as_percent_of_their_mean_size": 17.1}, "HSE06 against r²SCAN+rVV10": {"on_each_member's_sign": {"agree": 1, "disagree": 1}, "on_each_pair's_order": {"agree": 1, "disagree": 0}, "mean_difference": -0.09, "mean_absolute_difference_as_percent_of_the_mean_size": 17.1, "mean_absolute_difference_in_changes_between_members_as_percent_of_their_mean_size": 16.7}}}, {"quantity": "the film's energy over the compound's usual crystal, against free HF and H2O at 0 K, in meV per cation", "methods_and_checks": ["Single points, in VASP unless another code is named, on r²SCAN+rVV10 structures that the learned potential PET-MAD searched, at 0 K with static nuclei. One-shot HSE06 is HSE06's energy and levels on r²SCAN+rVV10's orbitals, without self-consistency. It hasn't been checked against measurements. A search with twice the effort, from another seed, found a lower form, by over 0.02 J/m², in 3 of 34 films with an ending or moved ions that keep their phase. The largest gain was 0.09 J/m², or 8% of their mean surface energy. The records give the forms so found, but a film with no such start may have missed as much."], "members": [{"member": "n = 1", "r²SCAN+rVV10": 21.9, "r²SCAN": -28.8, "PBEsol": -5.7, "LDA": 8.2, "one-shot HSE06": -27.0, "HSE06": -27.6}, {"member": "n = 2", "r²SCAN+rVV10": -271.3, "r²SCAN": -306.6, "PBEsol": -254.8, "LDA": -289.9, "one-shot HSE06": -270.5, "HSE06": -271.9}], "agreement": {"margin": 3.0, "all methods": {"on_each_member's_sign": {"agree": 1, "disagree": 1}, "on_each_pair's_order": {"agree": 1, "disagree": 0}}, "r²SCAN against r²SCAN+rVV10": {"on_each_member's_sign": {"agree": 1, "disagree": 1}, "on_each_pair's_order": {"agree": 1, "disagree": 0}, "mean_difference": -43.0, "mean_absolute_difference_as_percent_of_the_mean_size": 29.3, "mean_absolute_difference_in_changes_between_members_as_percent_of_their_mean_size": 5.3}, "PBEsol against r²SCAN+rVV10": {"on_each_member's_sign": {"agree": 1, "disagree": 1}, "on_each_pair's_order": {"agree": 1, "disagree": 0}, "mean_difference": -5.55, "mean_absolute_difference_as_percent_of_the_mean_size": 15.0, "mean_absolute_difference_in_changes_between_members_as_percent_of_their_mean_size": 15.0}, "LDA against r²SCAN+rVV10": {"on_each_member's_sign": {"agree": 2, "disagree": 0}, "on_each_pair's_order": {"agree": 1, "disagree": 0}, "mean_difference": -16.1, "mean_absolute_difference_as_percent_of_the_mean_size": 11.0, "mean_absolute_difference_in_changes_between_members_as_percent_of_their_mean_size": 1.7}, "one-shot HSE06 against r²SCAN+rVV10": {"on_each_member's_sign": {"agree": 1, "disagree": 1}, "on_each_pair's_order": {"agree": 1, "disagree": 0}, "mean_difference": -24.0, "mean_absolute_difference_as_percent_of_the_mean_size": 17.0, "mean_absolute_difference_in_changes_between_members_as_percent_of_their_mean_size": 17.0}, "HSE06 against r²SCAN+rVV10": {"on_each_member's_sign": {"agree": 1, "disagree": 1}, "on_each_pair's_order": {"agree": 1, "disagree": 0}, "mean_difference": -25.0, "mean_absolute_difference_as_percent_of_the_mean_size": 17.1, "mean_absolute_difference_in_changes_between_members_as_percent_of_their_mean_size": 16.7}}}, {"quantity": "the film's gap, in eV", "methods_and_checks": ["Single points, in VASP unless another code is named, on r²SCAN+rVV10 structures that the learned potential PET-MAD searched, at 0 K with static nuclei. One-shot HSE06 is HSE06's energy and levels on r²SCAN+rVV10's orbitals, without self-consistency. The crystals' ionisation energies in HSE06, one-shot or self-consistent, against 9 from photoemission on oxides and GaN: 7% off on average (our mark is 10%), and 3 are too large in size; the changes between them are 71% off (mark 50%), and 24 of 27 go the right way. This missed our marks. A search with twice the effort, from another seed, found a lower form, by over 0.02 J/m², in 3 of 34 films with an ending or moved ions that keep their phase. The largest gain was 0.09 J/m², or 8% of their mean surface energy. The records give the forms so found, but a film with no such start may have missed as much. One-shot gaps are wider than self-consistent ones by 10% in TiO2, 32% in CeO2, and within 5% of them in our other compounds that had both."], "members": [{"member": "n = 1", "r²SCAN+rVV10": 4.11, "one-shot HSE06": 5.31, "HSE06": 5.2}, {"member": "n = 2", "r²SCAN+rVV10": 4.3, "one-shot HSE06": 5.5, "HSE06": 5.41}], "agreement": {"margin": 0.05, "all methods": {"on_each_member's_sign": {"agree": 2, "disagree": 0}, "on_each_pair's_order": {"agree": 1, "disagree": 0}}, "one-shot HSE06 against r²SCAN+rVV10": {"on_each_member's_sign": {"agree": 2, "disagree": 0}, "on_each_pair's_order": {"agree": 1, "disagree": 0}, "mean_difference": 1.2, "mean_absolute_difference_as_percent_of_the_mean_size": 28.5, "mean_absolute_difference_in_changes_between_members_as_percent_of_their_mean_size": 0.0}, "HSE06 against r²SCAN+rVV10": {"on_each_member's_sign": {"agree": 2, "disagree": 0}, "on_each_pair's_order": {"agree": 1, "disagree": 0}, "mean_difference": 1.1, "mean_absolute_difference_as_percent_of_the_mean_size": 26.2, "mean_absolute_difference_in_changes_between_members_as_percent_of_their_mean_size": 10.5}}}, {"quantity": "the crystal's ionisation energy through the film's faces, as their mean, in eV", "methods_and_checks": ["Single points, in VASP unless another code is named, on r²SCAN+rVV10 structures that the learned potential PET-MAD searched, at 0 K with static nuclei. One-shot HSE06 is HSE06's energy and levels on r²SCAN+rVV10's orbitals, without self-consistency. The crystals' ionisation energies in HSE06, one-shot or self-consistent, against 9 from photoemission on oxides and GaN: 7% off on average (our mark is 10%), and 3 are too large in size; the changes between them are 71% off (mark 50%), and 24 of 27 go the right way. This missed our marks. A search with twice the effort, from another seed, found a lower form, by over 0.02 J/m², in 3 of 34 films with an ending or moved ions that keep their phase. The largest gain was 0.09 J/m², or 8% of their mean surface energy. The records give the forms so found, but a film with no such start may have missed as much. One-shot gaps are wider than self-consistent ones by 10% in TiO2, 32% in CeO2, and within 5% of them in our other compounds that had both."], "members": [{"member": "n = 1", "r²SCAN+rVV10": 7.71, "one-shot HSE06": 8.45, "HSE06": 8.45}, {"member": "n = 2", "r²SCAN+rVV10": 9.33, "one-shot HSE06": 10.06, "HSE06": 10.17}], "agreement": {"margin": 0.05, "all methods": {"on_each_member's_sign": {"agree": 2, "disagree": 0}, "on_each_pair's_order": {"agree": 1, "disagree": 0}}, "one-shot HSE06 against r²SCAN+rVV10": {"on_each_member's_sign": {"agree": 2, "disagree": 0}, "on_each_pair's_order": {"agree": 1, "disagree": 0}, "mean_difference": 0.735, "mean_absolute_difference_as_percent_of_the_mean_size": 8.6, "mean_absolute_difference_in_changes_between_members_as_percent_of_their_mean_size": 0.6}, "HSE06 against r²SCAN+rVV10": {"on_each_member's_sign": {"agree": 2, "disagree": 0}, "on_each_pair's_order": {"agree": 1, "disagree": 0}, "mean_difference": 0.79, "mean_absolute_difference_as_percent_of_the_mean_size": 9.3, "mean_absolute_difference_in_changes_between_members_as_percent_of_their_mean_size": 6.2}}}, {"quantity": "the energy of the change from the bare film, against free HF and H2O at 0 K, in eV for each (O replaced by 2 F)", "methods_and_checks": ["Single points, in VASP unless another code is named, on r²SCAN+rVV10 structures that the learned potential PET-MAD searched, at 0 K with static nuclei. One-shot HSE06 is HSE06's energy and levels on r²SCAN+rVV10's orbitals, without self-consistency. It hasn't been checked against measurements. A search with twice the effort, from another seed, found a lower form, by over 0.02 J/m², in 3 of 34 films with an ending or moved ions that keep their phase. The largest gain was 0.09 J/m², or 8% of their mean surface energy. The records give the forms so found, but a film with no such start may have missed as much."], "members": [{"member": "n = 1", "r²SCAN+rVV10": -2.927, "r²SCAN": -2.82, "PBEsol": -2.626, "LDA": -3.033, "one-shot HSE06": -2.635, "HSE06": -2.639}, {"member": "n = 2", "r²SCAN+rVV10": -2.343, "r²SCAN": -2.243, "PBEsol": -2.06, "LDA": -2.411, "one-shot HSE06": -2.048, "HSE06": -2.053}], "agreement": {"margin": 0.03, "all methods": {"on_each_member's_sign": {"agree": 2, "disagree": 0}, "on_each_pair's_order": {"agree": 1, "disagree": 0}}, "r²SCAN against r²SCAN+rVV10": {"on_each_member's_sign": {"agree": 2, "disagree": 0}, "on_each_pair's_order": {"agree": 1, "disagree": 0}, "mean_difference": 0.104, "mean_absolute_difference_as_percent_of_the_mean_size": 3.9, "mean_absolute_difference_in_changes_between_members_as_percent_of_their_mean_size": 1.2}, "PBEsol against r²SCAN+rVV10": {"on_each_member's_sign": {"agree": 2, "disagree": 0}, "on_each_pair's_order": {"agree": 1, "disagree": 0}, "mean_difference": 0.292, "mean_absolute_difference_as_percent_of_the_mean_size": 11.1, "mean_absolute_difference_in_changes_between_members_as_percent_of_their_mean_size": 3.1}, "LDA against r²SCAN+rVV10": {"on_each_member's_sign": {"agree": 2, "disagree": 0}, "on_each_pair's_order": {"agree": 1, "disagree": 0}, "mean_difference": -0.087, "mean_absolute_difference_as_percent_of_the_mean_size": 3.3, "mean_absolute_difference_in_changes_between_members_as_percent_of_their_mean_size": 6.5}, "one-shot HSE06 against r²SCAN+rVV10": {"on_each_member's_sign": {"agree": 2, "disagree": 0}, "on_each_pair's_order": {"agree": 1, "disagree": 0}, "mean_difference": 0.294, "mean_absolute_difference_as_percent_of_the_mean_size": 11.1, "mean_absolute_difference_in_changes_between_members_as_percent_of_their_mean_size": 0.5}, "HSE06 against r²SCAN+rVV10": {"on_each_member's_sign": {"agree": 2, "disagree": 0}, "on_each_pair's_order": {"agree": 1, "disagree": 0}, "mean_difference": 0.289, "mean_absolute_difference_as_percent_of_the_mean_size": 11.0, "mean_absolute_difference_in_changes_between_members_as_percent_of_their_mean_size": 0.3}}}, {"quantity": "the mean surface stress, in N/m", "methods_and_checks": ["Single points, in VASP unless another code is named, on r²SCAN+rVV10 structures that the learned potential PET-MAD searched, at 0 K with static nuclei. One-shot HSE06 is HSE06's energy and levels on r²SCAN+rVV10's orbitals, without self-consistency. It hasn't been checked against measurements. A search with twice the effort, from another seed, found a lower form, by over 0.02 J/m², in 3 of 34 films with an ending or moved ions that keep their phase. The largest gain was 0.09 J/m², or 8% of their mean surface energy. The records give the forms so found, but a film with no such start may have missed as much."], "members": [{"member": "n = 1", "r²SCAN+rVV10": 0.91}, {"member": "n = 2", "r²SCAN+rVV10": -0.38}]}]}